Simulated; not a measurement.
{"formula": "WCr4Ga", "space_group": "F-43m", "property": "Bader charges", "method": {"name": "r²SCAN, with Bader's analysis of the density", "program": "our DFT code", "known_error": "In our tests on over 100 crystals, our DFT code's and VASP's mean charges of an element differed by 0.01 e in the median, and by about 0.3 e at most, in perchlorates, where our DFT code's match a calculation with all the electrons."}, "notes": ["A Bader charge is not an oxidation state: in a salt it's usually smaller, and in an alloy it also counts how the atoms share the space.", "Our own script averages the atoms' charges, and gives any maximum of the density on a bond between two like atoms of a non-metal or metalloid to those atoms.", "Electrons between the atoms, as in an electride, count as an atom's unless the density has a maximum there.", "The values leave out spin–orbit coupling.", "The remaining notes are on the crystal's structure and ground state.", "r²SCAN puts the magnetic metals Cr, Fe and Co too low in energy beside many of their compounds, so one that has been made can seem unstable, most of all where that element is among its competing phases."], "values": {"mean_charges_e": {"W": -0.23, "Cr": 0.06, "Ga": 0.01}, "mean_basin_volumes_Å3": {"W": 17.8, "Cr": 11.1, "Ga": 13.4}}, "structure": {"cell": {"a": 6.716}, "sites": [["W", "4a", 0, 0, 0], ["Cr", "16e", 0.6247, 0.6247, 0.6247], ["Ga", "4c", 0.25, 0.25, 0.25]], "relaxed_in": "r²SCAN", "starting_structure": "a calculated one from the Alexandria database"}, "ground_state": {"method": "r²SCAN", "program": "our DFT code", "energy_above_hull_meV_per_atom": 292, "magnetic_order": "none"}, "run_times": {"this_property": ["Our DFT code, r²SCAN single point with Bader charges (6 atoms, 11×11×11 k-mesh): 27 s on 4 vCPUs (Intel Xeon)."]}}